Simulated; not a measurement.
{"formula": "C10H8N6O7", "space_group": "P-1", "property": "Bader charges", "method": {"name": "r²SCAN+rVV10, with Bader's analysis of the density", "program": "our DFT code", "known_error": "In our tests on over 100 crystals, our DFT code's and VASP's mean charges of an element differed by 0.01 e in the median, and by about 0.3 e at most, in perchlorates, where our DFT code's match a calculation with all the electrons."}, "notes": ["Sites are numbered by element in the order of the structure's list, and are given only where an element's atoms differ by 0.05 e or more.", "A Bader charge is not an oxidation state: in a salt it's usually smaller, and in an alloy it also counts how the atoms share the space.", "Our own script averages the atoms' charges, and gives any maximum of the density on a bond between two like atoms of a non-metal or metalloid to those atoms."], "caution": "The crystal's structure or ground state is in some doubt; see the notes after the results.", "values": {"mean_charges_e": {"C": 0.47, "H": 0.3, "O": -0.6, "N": -0.49}, "charges_of_unlike_sites_e": {"C1": 0.04, "C2": 0.05, "C3": 0.26, "C4": 0.24, "C5": 0.05, "C6": 0.61, "C7": 0.46, "C8": 1.71, "C9": 0.32, "C10": 1.01, "H1": 0.14, "H2": 0.17, "H3": 0.18, "H4": 0.53, "H5": 0.16, "H6": 0.13, "H7": 0.56, "H8": 0.52, "O1": -0.51, "O2": -0.49, "O3": -0.47, "O4": -0.5, "O5": -1.23, "O6": -0.48, "O7": -0.53, "N1": -1.28, "N2": 0.34, "N3": 0.38, "N4": -1.36, "N5": -1.33, "N6": 0.32}, "mean_basin_volumes_Å3": {"C": 8.5, "H": 4.4, "O": 15.8, "N": 10.8}}, "structure": {"cell": {"a": 5.689, "b": 7.87, "c": 13.555, "alpha": 86.99, "beta": 83.24, "gamma": 86.31}, "sites": [["C", "2i", 0.0476, 0.1029, 0.2943], ["C", "2i", 0.0893, 0.5064, 0.8013], ["C", "2i", 0.1099, 0.6656, 0.3411], ["C", "2i", 0.1101, 0.5805, 0.1721], ["C", "2i", 0.0962, 0.4179, 0.6318], ["C", "2i", 0.136, 0.1157, 0.1934], ["C", "2i", 0.1582, 0.9791, 0.6827], ["C", "2i", 0.1697, 0.0258, 0.853], ["C", "2i", 0.1928, 0.5031, 0.7028], ["C", "2i", 0.2277, 0.6722, 0.2402], ["H", "2i", 0.1361, 0.1565, 0.3505], ["H", "2i", 0.1684, 0.5729, 0.8559], ["H", "2i", 0.1823, 0.4152, 0.5564], ["H", "2i", 0.1932, 0.079, 0.9945], ["H", "2i", 0.2466, 0.9967, 0.6079], ["H", "2i", 0.2979, 0.1796, 0.1699], ["H", "2i", 0.4101, 0.1149, 0.7393], ["H", "2i", 0.4171, 0.1618, 0.9042], ["O", "2i", 0.0746, 0.7697, 0.4975], ["O", "2i", 0.2262, 0.4389, 0.029], ["O", "2i", 0.2762, 0.7101, 0.0265], ["O", "2i", 0.3971, 0.8146, 0.4014], ["O", "2i", 0.4138, 0.7452, 0.2122], ["O", "2i", 0.501, 0.4115, 0.411], ["O", "2i", 0.4843, 0.6682, 0.7405], ["N", "2i", 0.0312, 0.0558, 0.1218], ["N", "2i", 0.201, 0.7548, 0.4179], ["N", "2i", 0.2128, 0.5765, 0.0687], ["N", "2i", 0.2621, 0.0436, 0.7556], ["N", "2i", 0.2763, 0.0885, 0.923], ["N", "2i", 0.4053, 0.5918, 0.6752]], "relaxed_in": "r²SCAN+rVV10", "starting_structure": "a measured one from the Crystallography Open Database"}, "ground_state": {"method": "r²SCAN+rVV10", "program": "our DFT code", "energy_above_hull_meV_per_atom": 488, "magnetic_order": "none"}, "notes_on_the_results": {"notes": ["The remaining notes are on the crystal's structure and ground state.", "Its volume ends 7% smaller than in the measured structure from which it began. The calculation leaves out thermal and zero-point expansion.", "In our tests on crystals of molecules, so narrow a gap in r²SCAN+rVV10 was typically 25 to 40% narrower than HSE06's, which may itself be too narrow."]}, "run_times": {"this_property": ["Our DFT code, r²SCAN+rVV10 single point with Bader charges (62 atoms, 72 k-points): 28 s on 16 vCPUs (AMD EPYC)."]}}